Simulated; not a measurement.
{"material": "amorphous Co₇₃Ta₁₇Cu₁₀", "nominal_atomic_percent": {"Co": 73.0, "Cu": 10.0, "Ta": 17.0}, "how_its_cells_were_made": "The learned potential PET-OMat-S 1.0 cooled 4 melts of about 100 atoms (starting temperature 1900 to 2100 K) at 15 to 16 K/ps, with its pressure corrected to DFT's, to 45% of their starting temperature, and then to 300 K in a few ps. VASP, in r²SCAN at one k-point, with collinear spin from a ferromagnetic start, then relaxed each glass's atoms and volume at 0 K. So fast a quench leaves more disorder than a real glass has, and the composition may really crystallise or unmix.", "cell": "Number 2 of 4. One cell's values scatter about the glass's.", "atoms_in_the_cell": {"Co": 73, "Cu": 10, "Ta": 17}, "structure": {"method": "A learned potential's quench, relaxed in r²SCAN by VASP.", "cubic_cell_side_angstrom": 10.678, "positions_angstrom": {"Co": [[4.45, 0.5, 9.59], [4.81, 1.36, 7.23], [7.36, 10.56, 3.04], [9.52, 0.05, 3.83], [3.28, 5.12, 8.97], [6.6, 5.67, 0.76], [10.33, 7.23, 3.67], [6.23, 0.38, 0.81], [5.81, 5.14, 5.2], [6.91, 2.21, 2.81], [4.15, 4.54, 0.44], [9.36, 2.39, 3.45], [5.19, 2.7, 4.7], [5.23, 5.96, 7.36], [1.41, 3.8, 6.13], [5.04, 2.38, 0.75], [1.77, 7.46, 2.37], [10.35, 10.23, 10.4], [1.56, 5.65, 4.27], [10.06, 9.14, 2.07], [6.59, 1.03, 5.05], [3.41, 4.3, 4.52], [1.82, 8.24, 7.01], [8.27, 0.67, 9.92], [6.53, 7.38, 5.77], [5.61, 8.15, 8.22], [10.52, 3.56, 1.67], [5.94, 9.8, 6.75], [2.84, 6.02, 6.4], [3.63, 9.87, 7.83], [2.53, 6.84, 0.09], [1.06, 9.59, 3.53], [4.37, 0.1, 5.27], [6.04, 8.81, 2.14], [3.89, 2.72, 9.38], [8.22, 8.36, 3.68], [6.49, 8.03, 0.11], [6.42, 6.79, 3.3], [5.94, 9.19, 4.44], [4.03, 6.53, 4.12], [1.96, 7.78, 4.79], [9.63, 3.76, 5.95], [8.45, 7.25, 1.51], [2.26, 10.1, 5.59], [1.04, 10.42, 7.62], [7.54, 3.6, 4.66], [2.14, 2.8, 0.63], [3.65, 2.65, 2.66], [3.45, 7.41, 8.38], [1.4, 3.0, 3.54], [4.9, 6.53, 9.96], [8.1, 9.57, 0.95], [6.23, 1.88, 9.3], [3.49, 0.6, 1.18], [8.0, 9.91, 5.56], [6.54, 3.08, 6.84], [10.32, 4.57, 3.96], [10.67, 5.88, 1.81], [8.91, 0.98, 1.54], [5.08, 0.61, 3.0], [10.52, 8.44, 8.16], [6.47, 10.01, 9.28], [7.13, 0.88, 7.49], [7.16, 6.61, 9.02], [8.42, 6.16, 4.87], [3.03, 2.04, 5.15], [2.62, 0.64, 3.42], [1.83, 8.87, 9.36], [8.36, 8.02, 7.04], [9.46, 6.52, 8.53], [2.49, 1.54, 7.34], [1.79, 3.3, 8.75], [1.81, 9.46, 1.09]], "Cu": [[0.02, 2.06, 7.62], [1.0, 4.84, 10.46], [10.32, 2.31, 10.22], [8.74, 1.62, 5.84], [4.45, 6.84, 1.7], [8.51, 8.6, 9.51], [4.14, 8.21, 5.98], [10.39, 4.36, 8.23], [8.44, 2.85, 8.52], [1.24, 6.35, 8.57]], "Ta": [[8.3, 4.96, 2.62], [0.03, 7.66, 0.03], [0.65, 0.99, 1.9], [0.58, 1.21, 5.19], [5.47, 4.42, 2.72], [1.92, 0.7, 9.79], [0.0, 6.2, 6.24], [4.09, 8.99, 10.67], [10.37, 9.01, 5.55], [8.97, 5.16, 10.4], [4.01, 3.75, 6.94], [7.86, 5.21, 7.05], [9.31, 10.54, 7.81], [2.45, 4.96, 2.13], [6.04, 4.33, 9.25], [3.66, 9.03, 3.22], [7.66, 2.87, 0.55]]}}, "density": {"method": "The volume that VASP's r²SCAN gave after the learned potential's quench.", "known_error": "Against 31 measured amorphous metals it was 3% high on average, and its root-mean-square error in a change was 9%.", "g_per_cm3": 10.9}}